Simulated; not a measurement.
{"formula": "SrPtSi3", "space_group": "I4mm", "property": "relaxed structure and formation energy", "method": {"name": "r²SCAN", "program": "dft", "known_error": "On alloys and other crystals with few anions or none in our tests, it missed measured formation enthalpies by 0.05 eV per atom and volumes by 1.5% on average. Its competing phases and elements may have used one too. Put on one zero, their energies agreed within 0.13 meV per atom in nine of ten, but about one magnetic run in fifty ended in another state."}, "notes": ["A learned potential took the relaxation's first steps, and DFT finished it. No distortion of lower symmetry was looked for, except any that an order of spins or orbitals brings, so the crystal may be unstable against one.", "The values with spin–orbit coupling rest on a further run, with no atom moved. All the others leave it out.", "The hull is built from a list of measured and predicted phases of these elements, in the same method. Most of those were relaxed by a learned potential and then loosely by DFT, which in a few left the potential's cell as it was.", "In our tests the cohesive energies of 22 transition metals missed by 0.4 eV per atom on average, and a compound carries its elements' errors in proportion.", "The states at the Fermi level are averaged over about 0.1 eV.", "A label such as Si1 counts that element's sites, in the structure's order.", "The formation energy is relative to fcc Sr (ferromagnetic in r²SCAN, unlike the real metal; the moments lower that metal by about 8 meV per Sr atom), fcc Pt and diamond Si.", "Our list of phases has no other structure of this formula, so none was compared."], "structure": {"cell": {"a": 4.32, "c": 9.909}, "sites": [["Sr", "2a", 0, 0, 0], ["Pt", "2a", 0, 0, 0.3554], ["Si", "2a", 0, 0, 0.6028], ["Si", "4b", 0, 0.5, 0.2428]], "relaxed_in": "r²SCAN", "before_relaxation": {"source": "a calculated one, made by putting other elements into a structure from the Materials Project or the Crystallography Open Database and relaxing it with the learned potential PET-OMat", "space_group": "I4mm", "cell": {"a": 4.363, "c": 9.893}, "sites": [["Sr", "2a", 0, 0, 0], ["Pt", "2a", 0, 0, 0.3554], ["Si", "2a", 0, 0, 0.6034], ["Si", "4b", 0, 0.5, 0.2435]]}}, "values": {"formation_energy_eV_per_atom": -0.69, "energy_above_hull_meV_per_atom": 0, "cohesive_energy_eV_per_atom": 4.99, "band_gap_eV": 0.0, "states_at_fermi_level_per_eV_per_atom": 0.29, "unenhanced_sommerfeld_coefficient_mJ_per_K2_per_mol_of_atoms": 0.7, "density_g_per_cm3": 6.59, "volume_Å3_per_atom": 18.49, "magnetic_order": "none", "formation_energy_with_spin_orbit_eV_per_atom": -0.686, "band_gap_with_spin_orbit_eV": 0.0, "states_at_fermi_level_with_spin_orbit_per_eV_per_atom": 0.28, "dimensions_of_bonding": 3, "is_polar": true, "nearest_neighbours_Å": {"Pt–Si": 2.43, "Sr–Si": 3.22}, "neighbours": {"Sr": "12 Si (4 at 3.22, 4 at 3.23 and 4 at 3.34 Å) and 4 Pt at 3.37 Å [1 more Si at 3.94 Å]", "Pt": "5 Si (4 at 2.43 and 1 at 2.45 Å) and 4 Sr at 3.37 Å", "Si1": "1 Pt at 2.45 Å, 4 Si at 2.57 Å and 4 Sr at 3.22 Å", "Si2": "2 Pt at 2.43 Å, 2 Si at 2.57 Å and 4 Sr (2 at 3.23 and 2 at 3.34 Å) [4 more Si at 3.05 Å]"}, "lowest_mixture_of_other_formulas": [{"formula": "Sr2Pt3Si5", "space_group": "Ibam", "share_of_atoms": 0.5, "formation_energy_eV_per_atom": -0.847, "structure_is_from": "Alexandria"}, {"formula": "Sr2PtSi3", "space_group": "Fmmm", "share_of_atoms": 0.3, "formation_energy_eV_per_atom": -0.816, "structure_is_from": "Alexandria"}, {"formula": "Si", "share_of_atoms": 0.2}], "energy_above_that_mixture_meV_per_atom": -22}, "notes_on_the_results": {"notes": ["The relaxed crystal is itself among the listed phases, one built by analogy with a form of SrNiSi₃.", "No moments survive from a start with parallel spins."]}, "run_times": {"relaxation_and_ground_state": ["The learned potential PET-MAD, first guess at the structure, which DFT may not use (5 atoms): 12 s on 4 vCPUs (Intel Xeon).", "r²SCAN single point, 4 runs (5 atoms): from 8 s (400 k-points, light settings) to 13 s (972 k-points) on 4 vCPUs (AMD EPYC), summing to 41 s.", "r²SCAN relaxation, 2 runs (5 atoms): 13 s (400 k-points, 5 steps) and 20 s (972 k-points, 4 steps) on 4 vCPUs (AMD EPYC).", "r²SCAN single point with band energies (5 atoms, 512 k-points, bands at 210 k-points): 21 s on 4 vCPUs (AMD EPYC).", "r²SCAN single point with density of states (5 atoms, 243 k-points, 1,944-point k-mesh for the density of states): 15 s on 4 vCPUs (AMD EPYC).", "r²SCAN+SOC single point with density of states (5 atoms, 243 k-points, 1,944-point k-mesh for the density of states): 15 s on 16 vCPUs (AMD EPYC).", "Together these used 12 vCPU-minutes."]}}